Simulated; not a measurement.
{"formula": "Cu3SiS4", "space_group": "Pmn2_1", "property": "relaxed structure and formation energy", "method": {"name": "r²SCAN", "program": "dft", "known_error": "On compounds other than oxides and halides in our tests, it missed measured formation enthalpies by 0.06 eV per atom and volumes by 1.6% on average. Its competing phases and elements may have used any of our builds. Put on one zero, their energies agreed within 0.13 meV per atom in nine of ten, but about one magnetic run in fifty ended in another state."}, "notes": ["A learned potential took the relaxation's first steps, and DFT finished it. No distortion of lower symmetry was looked for, except any that an order of spins or orbitals brings, so the crystal may be unstable against one.", "The hull is built from a list of measured and predicted phases of these elements, in the same method. Most of those were relaxed by a learned potential and then loosely by DFT, which in a few left the potential's cell as it was.", "In our tests the cohesive energies of 22 transition metals missed by 0.4 eV per atom on average, and a compound carries its elements' errors in proportion.", "The states at the Fermi level are averaged over about 0.1 eV.", "A label such as Cu1 counts that element's sites, in the structure's order.", "The formation energy is relative to fcc Cu, diamond Si and orthorhombic S₈."], "structure": {"cell": {"a": 7.235, "b": 6.311, "c": 6.103}, "sites": [["Cu", "2a", 0, 0.1536, 0], ["Cu", "4b", 0.2491, 0.3285, 0.4995], ["Si", "2a", 0, 0.8288, 0.5074], ["S", "2a", 0, 0.1491, 0.629], ["S", "2a", 0, 0.8256, 0.1547], ["S", "4b", 0.2423, 0.6699, 0.6269]], "relaxed_in": "r²SCAN", "before_relaxation": {"source": "a calculated one from the Open Quantum Materials Database", "space_group": "Pmn2_1", "cell": {"a": 7.29, "b": 6.333, "c": 6.122}, "sites": [["Cu", "2a", 0, 0.1508, 0], ["Cu", "4b", 0.2477, 0.3272, 0.4993], ["Si", "2a", 0, 0.8264, 0.5071], ["S", "2a", 0, 0.1472, 0.6281], ["S", "2a", 0, 0.8224, 0.154], ["S", "4b", 0.243, 0.6699, 0.6258]]}}, "values": {"formation_energy_eV_per_atom": -0.532, "energy_above_hull_meV_per_atom": 0, "cohesive_energy_eV_per_atom": 4.05, "band_gap_eV": 0.0, "states_at_fermi_level_per_eV_per_atom": 0.63, "unenhanced_sommerfeld_coefficient_mJ_per_K2_per_mol_of_atoms": 1.48, "density_g_per_cm3": 4.14, "volume_Å3_per_atom": 17.42, "magnetic_order": "none", "dimensions_of_bonding": 3, "is_polar": true, "nearest_neighbours_Å": {"Si–S": 2.15, "Cu–S": 2.26}, "neighbours": {"Cu1": "4 S (1 at 2.26, 1 at 2.28 and 2 at 2.31 Å) [CuS₄ tetrahedron, angles 107 to 114°]", "Cu2": "4 S (3 at 2.27 and 1 at 2.29 Å) [CuS₄ tetrahedron, angles 106 to 113°]", "Si": "4 S at 2.15 Å [SiS₄ tetrahedron]", "S1": "1 Si at 2.15 Å and 3 Cu (1 at 2.26 and 2 at 2.27 Å)", "S2": "1 Si at 2.15 Å and 3 Cu (2 at 2.27 and 1 at 2.28 Å)", "S3": "1 Si at 2.15 Å and 3 Cu (1 at 2.27, 1 at 2.29 and 1 at 2.31 Å)"}, "shortest_distances_of_other_pairs_Å": {"Cu–Cu": 3.54, "Cu–Si": 3.62}, "lowest_mixture_of_other_formulas": [{"formula": "Cu5Si2S7", "space_group": "C2", "share_of_atoms": 0.875, "formation_energy_eV_per_atom": -0.55, "structure_is_by_analogy": true}, {"formula": "CuS", "space_group": "R-3m", "share_of_atoms": 0.125, "formation_energy_eV_per_atom": -0.293, "structure_is_from": "our own calculations"}], "energy_above_that_mixture_meV_per_atom": -13}, "notes_on_the_results": {"notes": ["Through its 4 S, each Cu shares corners with 8 Cu (Cu–S–Cu 103 to 110°) and 4 Si. Through its 4 S, Si shares corners with 12 Cu.", "The Cu₅Si₂S₇ in the mixture lies 8 meV per atom below a measured form, which is in space group Cc (COD 2107232).", "The CuS in the mixture lies 8 meV per atom below a measured form, which is in space group P6_3/mmc (COD 9009723).", "Another structure of this formula, one from Alexandria in space group I-42m, lies 5 meV per atom below the crystal, which counts as a tie, and has nearly the same volume.", "No lower state came from starting with parallel or opposed spins."]}, "run_times": {"relaxation_and_ground_state": ["The learned potential PET-MAD, first guess at the structure, which DFT may not use (16 atoms): 19 s on 4 vCPUs (AMD EPYC).", "r²SCAN single point, 3 runs (16 atoms): from 25 s (120 k-points, light settings) to 46 s (36 k-points, spin-polarised) on 4 vCPUs (AMD EPYC), summing to 99 s.", "r²SCAN single point, 10 runs: from 15 s to 33 s (both of those: 16 atoms, 120 k-points, spin-polarised, light settings) on 16 vCPUs, summing to 3.7 min.", "r²SCAN relaxation (16 atoms, 150 k-points, 5 steps): 21 s on 16 vCPUs (AMD EPYC).", "r²SCAN single point with band energies (16 atoms, 160 k-points, bands at 174 k-points): 29 s on 16 vCPUs (AMD EPYC).", "Together these used 80 vCPU-minutes."]}}